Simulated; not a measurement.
{"material": "amorphous Si₀.₈La₀.₂O₁.₉ on 4H-SiC", "family": "amorphous insulators on GaN and silicon carbide", "design": {"channel": "4H-SiC", "host": "Si", "guest": "La", "share": 0.2, "nitrogen": 0}, "what": "one periodic stack of amorphous Si₀.₈La₀.₂O₁.₉ and 4H-SiC(0001), with two interfaces", "formula": "La8C120H24O88Si152", "method": "Quenched from the melt with the learned potential PET-MAD, and partly relaxed in r²SCAN with the channel's inner planes held. The barriers use this stack's line-up, HSE06 edges for the channel, and dielectric-dependent PBE0 edges for the vibrating glass. The channel is two mirrored halves, whose backs are capped with hydrogen and face each other across a gap.", "check_against_measurements": {"summary": "Barriers for holes were compared with 18 photoemission values from three groups, mostly of simple oxides on GaN. A change of insulator within one group's values was 0.63 eV off, against 1.03 eV for predicting no change, but among the metal oxides alone it was hardly better than predicting no change. Barriers for electrons failed the same check (1.6 eV off, no better than no change), and oxynitrides, the interface's own dipole and the other properties are unchecked.", "properties": {"barrier for holes": {"bar": "missed, with an error in a change of 0.63 eV, where 0.5 was allowed and predicting no change gives 1.03", "least_change_taken_as_resolved": "0.65 eV"}}, "failed": {"barrier for electrons": "an error in a change of 1.63 eV, against a bar of 0.50 and 1.60 for predicting no change"}}, "caveats": ["The hybrid's gaps of these glasses can miss those of real films by about 2 eV either way. Silica's is 9.9 eV against a measured 8.9 (Afanas'ev and Stesmans, 2000), and MgO's barriers on GaN are 2.3 eV for holes and 0.1 for electrons, against a measured 1.2 and 2.8 (Supardan and colleagues, 2019)."], "caution": "Some of these results are doubtful; see the notes after them.", "against_photoemission": "This very pair wasn't compared. In the check's SiO₂ on 4H-SiC, the insulator's conduction edge over the channel's valence edge is 0.13 eV above one group's measured value, and the barrier for holes is 0.88 eV above one group's measured value. This design may miss by another amount.", "quench_ps": 13.8, "barriers_ev": {"electrons": 2.217, "holes": 2.815}, "r2scan_gap_at_one_k_point_ev": 3.04, "largest_force_left_ev_angstrom": 0.092, "structure_from_learned_potential": {"lattice_angstrom": [[9.228, 5.328, 0.0], [-9.228, 5.328, 0.0], [0.0, 0.0, 48.285]], "sites_fractional": [["Si", 0.0029, 0.5031, 0.567], ["Si", 0.1568, 0.8281, 0.5681], ["Si", 0.9977, 0.004, 0.5679], ["Si", 0.1639, 0.3326, 0.5664], ["Si", 0.3309, 0.6687, 0.565], ["Si", 0.3311, 0.168, 0.5689], ["Si", 0.4927, 0.4993, 0.5682], ["Si", 0.6605, 0.8338, 0.5665], ["Si", 0.4955, 0.0001, 0.5668], ["Si", 0.6667, 0.3439, 0.57], ["Si", 0.8243, 0.6694, 0.5669], ["Si", 0.8337, 0.1685, 0.569], ["C", 0.1644, 0.6685, 0.5534], ["C", 0.3268, 0.9984, 0.5558], ["C", 0.1654, 0.1672, 0.5542], ["C", 0.3284, 0.4995, 0.5542], ["C", 0.4976, 0.8361, 0.5525], ["C", 0.4987, 0.3346, 0.5553], ["C", 0.6588, 0.6665, 0.554], ["C", 0.8299, 0.0013, 0.5549], ["C", 0.6663, 0.1725, 0.5574], ["C", 0.8338, 0.5044, 0.5554], ["C", 0.9945, 0.8355, 0.5553], ["C", 0.9973, 0.3338, 0.5546], ["Si", 0.1663, 0.6672, 0.5149], ["Si", 0.3317, 0.9994, 0.5159], ["Si", 0.1667, 0.1666, 0.5154], ["Si", 0.3326, 0.4995, 0.5151], ["Si", 0.4998, 0.8339, 0.5145], ["Si", 0.5001, 0.3335, 0.516], ["Si", 0.665, 0.6664, 0.5152], ["Si", 0.8328, 0.0004, 0.5156], ["Si", 0.667, 0.1683, 0.5163], ["Si", 0.8331, 0.5004, 0.5158], ["Si", 0.9991, 0.834, 0.5156], ["Si", 0.9994, 0.3332, 0.5154], ["C", 0.1667, 0.5, 0.5025], ["C", 0.3333, 0.8333, 0.5025], ["C", 0.1667, 1.0, 0.5025], ["C", 0.3333, 0.3333, 0.5025], ["C", 0.5, 0.6667, 0.5025], ["C", 0.5, 0.1667, 0.5025], ["C", 0.6667, 0.5, 0.5025], ["C", 0.8333, 0.8333, 0.5025], ["C", 0.6667, 1.0, 0.5025], ["C", 0.8333, 0.3333, 0.5025], ["C", 0.0, 0.6667, 0.5025], ["C", 0.0, 0.1667, 0.5025], ["Si", 0.1667, 0.5, 0.4633], ["Si", 0.3333, 0.8333, 0.4633], ["Si", 0.1667, 1.0, 0.4633], ["Si", 0.3333, 0.3333, 0.4633], ["Si", 0.5, 0.6667, 0.4633], ["Si", 0.5, 0.1667, 0.4633], ["Si", 0.6667, 0.5, 0.4633], ["Si", 0.8333, 0.8333, 0.4633], ["Si", 0.6667, 1.0, 0.4633], ["Si", 0.8333, 0.3333, 0.4633], ["Si", 0.0, 0.6667, 0.4633], ["Si", 0.0, 0.1667, 0.4633], ["C", 0.1667, 0.6667, 0.4502], ["C", 0.3333, 0.0, 0.4502], ["C", 0.1667, 0.1667, 0.4502], ["C", 0.3333, 0.5, 0.4502], ["C", 0.5, 0.8333, 0.4502], ["C", 0.5, 0.3333, 0.4502], ["C", 0.6667, 0.6667, 0.4502], ["C", 0.8333, 0.0, 0.4502], ["C", 0.6667, 0.1667, 0.4502], ["C", 0.8333, 0.5, 0.4502], ["C", 0.0, 0.8333, 0.4502], ["C", 0.0, 0.3333, 0.4502], ["Si", 0.1667, 0.6667, 0.4111], ["Si", 0.3333, 0.0, 0.4111], ["Si", 0.1667, 0.1667, 0.4111], ["Si", 0.3333, 0.5, 0.4111], ["Si", 0.5, 0.8333, 0.4111], ["Si", 0.5, 0.3333, 0.4111], ["Si", 0.6667, 0.6667, 0.4111], ["Si", 0.8333, 0.0, 0.4111], ["Si", 0.6667, 0.1667, 0.4111], ["Si", 0.8333, 0.5, 0.4111], ["Si", 0.0, 0.8333, 0.4111], ["Si", 0.0, 0.3333, 0.4111], ["C", 1.0, 0.5, 0.3982], ["C", 0.1667, 0.8333, 0.3982], ["C", 0.0, 0.0, 0.3982], ["C", 0.1667, 0.3333, 0.3982], ["C", 0.3333, 0.6667, 0.3982], ["C", 0.3333, 0.1667, 0.3982], ["C", 0.5, 0.5, 0.3982], ["C", 0.6667, 0.8333, 0.3982], ["C", 0.5, 1.0, 0.3982], ["C", 0.6667, 0.3333, 0.3982], ["C", 0.8333, 0.6667, 0.3982], ["C", 0.8333, 0.1667, 0.3982], ["Si", 1.0, 0.5, 0.359], ["Si", 0.1667, 0.8333, 0.359], ["Si", 0.0, 0.0, 0.359], ["Si", 0.1667, 0.3333, 0.359], ["Si", 0.3333, 0.6667, 0.359], ["Si", 0.3333, 0.1667, 0.359], ["Si", 0.5, 0.5, 0.359], ["Si", 0.6667, 0.8333, 0.359], ["Si", 0.5, 1.0, 0.359], ["Si", 0.6667, 0.3333, 0.359], ["Si", 0.8333, 0.6667, 0.359], ["Si", 0.8333, 0.1667, 0.359], ["C", 0.1667, 0.6667, 0.3459], ["C", 0.3333, 0.0, 0.3459], ["C", 0.1667, 0.1667, 0.3459], ["C", 0.3333, 0.5, 0.3459], ["C", 0.5, 0.8333, 0.3459], ["C", 0.5, 0.3333, 0.3459], ["C", 0.6667, 0.6667, 0.3459], ["C", 0.8333, 0.0, 0.3459], ["C", 0.6667, 0.1667, 0.3459], ["C", 0.8333, 0.5, 0.3459], ["C", 0.0, 0.8333, 0.3459], ["C", 0.0, 0.3333, 0.3459], ["H", 0.1667, 0.6667, 0.3237], ["H", 0.3333, 0.0, 0.3237], ["H", 0.1667, 0.1667, 0.3237], ["H", 0.3333, 0.5, 0.3237], ["H", 0.5, 0.8333, 0.3237], ["H", 0.5, 0.3333, 0.3237], ["H", 0.6667, 0.6667, 0.3237], ["H", 0.8333, 0.0, 0.3237], ["H", 0.6667, 0.1667, 0.3237], ["H", 0.8333, 0.5, 0.3237], ["H", 0.0, 0.8333, 0.3237], ["H", 0.0, 0.3333, 0.3237], ["Si", 0.0023, 0.5018, 0.0005], ["Si", 0.1679, 0.8367, 0.0011], ["Si", 0.0006, 0.9991, 0.0032], ["Si", 0.1749, 0.3365, 1.0], ["Si", 0.3285, 0.6679, 0.0001], ["Si", 0.3334, 0.1703, 0.9983], ["Si", 0.5039, 0.5114, 0.9994], ["Si", 0.6701, 0.8349, 0.0009], ["Si", 0.514, 0.0016, 0.9981], ["Si", 0.6683, 0.336, 0.9988], ["Si", 0.8395, 0.6694, 0.0015], ["Si", 0.8356, 0.1675, 0.9994], ["C", 0.1662, 0.6696, 0.0138], ["C", 0.3414, 0.0043, 0.0103], ["C", 0.1688, 0.1681, 0.0134], ["C", 0.3356, 0.5051, 0.0131], ["C", 0.5004, 0.831, 0.0126], ["C", 0.5002, 0.3387, 0.0112], ["C", 0.672, 0.6702, 0.0132], ["C", 0.8334, 0.0016, 0.0136], ["C", 0.6709, 0.1705, 0.0128], ["C", 0.8351, 0.5005, 0.0129], ["C", 0.0032, 0.8345, 0.0155], ["C", 0.0041, 0.3341, 0.0118], ["Si", 0.1664, 0.6672, 0.0525], ["Si", 0.3355, 0.0014, 0.0512], ["Si", 0.1676, 0.1673, 0.0524], ["Si", 0.3338, 0.501, 0.0522], ["Si", 0.4998, 0.8329, 0.052], ["Si", 0.4997, 0.3342, 0.0513], ["Si", 0.6674, 0.6672, 0.0524], ["Si", 0.8327, 0.0003, 0.0526], ["Si", 0.6672, 0.1673, 0.0518], ["Si", 0.8336, 0.4998, 0.0521], ["Si", 0.0005, 0.8331, 0.0534], ["Si", 0.0004, 0.3331, 0.0517], ["C", 0.1667, 0.5, 0.0651], ["C", 0.3333, 0.8333, 0.0651], ["C", 0.1667, 1.0, 0.0651], ["C", 0.3333, 0.3333, 0.0651], ["C", 0.5, 0.6667, 0.0651], ["C", 0.5, 0.1667, 0.0651], ["C", 0.6667, 0.5, 0.0651], ["C", 0.8333, 0.8333, 0.0651], ["C", 0.6667, 1.0, 0.0651], ["C", 0.8333, 0.3333, 0.0651], ["C", 0.0, 0.6667, 0.0651], ["C", 0.0, 0.1667, 0.0651], ["Si", 0.1667, 0.5, 0.1043], ["Si", 0.3333, 0.8333, 0.1043], ["Si", 0.1667, 1.0, 0.1043], ["Si", 0.3333, 0.3333, 0.1043], ["Si", 0.5, 0.6667, 0.1043], ["Si", 0.5, 0.1667, 0.1043], ["Si", 0.6667, 0.5, 0.1043], ["Si", 0.8333, 0.8333, 0.1043], ["Si", 0.6667, 1.0, 0.1043], ["Si", 0.8333, 0.3333, 0.1043], ["Si", 0.0, 0.6667, 0.1043], ["Si", 0.0, 0.1667, 0.1043], ["C", 0.1667, 0.6667, 0.1174], ["C", 0.3333, 0.0, 0.1174], ["C", 0.1667, 0.1667, 0.1174], ["C", 0.3333, 0.5, 0.1174], ["C", 0.5, 0.8333, 0.1174], ["C", 0.5, 0.3333, 0.1174], ["C", 0.6667, 0.6667, 0.1174], ["C", 0.8333, 0.0, 0.1174], ["C", 0.6667, 0.1667, 0.1174], ["C", 0.8333, 0.5, 0.1174], ["C", 0.0, 0.8333, 0.1174], ["C", 0.0, 0.3333, 0.1174], ["Si", 0.1667, 0.6667, 0.1564], ["Si", 0.3333, 0.0, 0.1564], ["Si", 0.1667, 0.1667, 0.1564], ["Si", 0.3333, 0.5, 0.1564], ["Si", 0.5, 0.8333, 0.1564], ["Si", 0.5, 0.3333, 0.1564], ["Si", 0.6667, 0.6667, 0.1564], ["Si", 0.8333, 0.0, 0.1564], ["Si", 0.6667, 0.1667, 0.1564], ["Si", 0.8333, 0.5, 0.1564], ["Si", 0.0, 0.8333, 0.1564], ["Si", 0.0, 0.3333, 0.1564], ["C", 1.0, 0.5, 0.1694], ["C", 0.1667, 0.8333, 0.1694], ["C", 0.0, 0.0, 0.1694], ["C", 0.1667, 0.3333, 0.1694], ["C", 0.3333, 0.6667, 0.1694], ["C", 0.3333, 0.1667, 0.1694], ["C", 0.5, 0.5, 0.1694], ["C", 0.6667, 0.8333, 0.1694], ["C", 0.5, 1.0, 0.1694], ["C", 0.6667, 0.3333, 0.1694], ["C", 0.8333, 0.6667, 0.1694], ["C", 0.8333, 0.1667, 0.1694], ["Si", 1.0, 0.5, 0.2086], ["Si", 0.1667, 0.8333, 0.2086], ["Si", 0.0, 0.0, 0.2086], ["Si", 0.1667, 0.3333, 0.2086], ["Si", 0.3333, 0.6667, 0.2086], ["Si", 0.3333, 0.1667, 0.2086], ["Si", 0.5, 0.5, 0.2086], ["Si", 0.6667, 0.8333, 0.2086], ["Si", 0.5, 1.0, 0.2086], ["Si", 0.6667, 0.3333, 0.2086], ["Si", 0.8333, 0.6667, 0.2086], ["Si", 0.8333, 0.1667, 0.2086], ["C", 0.1667, 0.6667, 0.2216], ["C", 0.3333, 0.0, 0.2216], ["C", 0.1667, 0.1667, 0.2216], ["C", 0.3333, 0.5, 0.2216], ["C", 0.5, 0.8333, 0.2216], ["C", 0.5, 0.3333, 0.2216], ["C", 0.6667, 0.6667, 0.2216], ["C", 0.8333, 0.0, 0.2216], ["C", 0.6667, 0.1667, 0.2216], ["C", 0.8333, 0.5, 0.2216], ["C", 0.0, 0.8333, 0.2216], ["C", 0.0, 0.3333, 0.2216], ["H", 0.1667, 0.6667, 0.2438], ["H", 0.3333, 0.0, 0.2438], ["H", 0.1667, 0.1667, 0.2438], ["H", 0.3333, 0.5, 0.2438], ["H", 0.5, 0.8333, 0.2438], ["H", 0.5, 0.3333, 0.2438], ["H", 0.6667, 0.6667, 0.2438], ["H", 0.8333, 0.0, 0.2438], ["H", 0.6667, 0.1667, 0.2438], ["H", 0.8333, 0.5, 0.2438], ["H", 0.0, 0.8333, 0.2438], ["H", 0.0, 0.3333, 0.2438], ["Si", 0.747, 0.5323, 0.6223], ["O", 0.9039, 0.3928, 0.7292], ["Si", 0.9993, 0.8377, 0.956], ["O", 0.0378, 0.1736, 0.7246], ["O", 0.4667, 0.823, 0.6429], ["O", 0.0313, 0.3271, 0.6871], ["O", 0.8931, 0.4037, 0.8997], ["O", 0.0021, 0.8776, 0.9237], ["O", 0.9597, 0.872, 0.8332], ["O", 0.6883, 0.6558, 0.924], ["O", 0.5727, 0.6524, 0.8743], ["O", 0.1711, 0.1372, 0.6855], ["La", 0.8013, 0.221, 0.8131], ["O", 0.1547, 0.4757, 0.9221], ["O", 0.6341, 0.3078, 0.7299], ["Si", 0.4222, 0.3252, 0.8881], ["Si", 0.7295, 0.91, 0.763], ["La", 0.5578, 0.8725, 0.8858], ["O", 0.3286, 0.7422, 0.6896], ["Si", 0.1576, 0.5876, 0.9463], ["O", 0.3905, 0.1451, 0.7059], ["O", 0.1848, 0.5014, 0.7274], ["O", 0.0869, 0.7124, 0.8294], ["O", 0.1189, 0.1106, 0.7735], ["O", 0.14, 0.9695, 0.7318], ["La", 0.0899, 0.8348, 0.8787], ["O", 0.8627, 0.1736, 0.6032], ["Si", 0.033, 0.1709, 0.6885], ["O", 0.3358, 0.0335, 0.7722], ["O", 0.6718, 0.3406, 0.9657], ["O", 0.769, 0.3304, 0.7776], ["O", 0.5848, 0.5238, 0.7829], ["Si", 0.6857, 0.6202, 0.8908], ["Si", 0.2177, 0.0317, 0.7021], ["O", 0.106, 0.6668, 0.9219], ["O", 0.8871, 0.0137, 0.6844], ["Si", 0.4165, 0.4152, 0.7735], ["O", 0.7337, 0.7221, 0.6895], ["O", 0.8307, 0.1476, 0.9655], ["O", 0.3602, 0.5294, 0.7678], ["Si", 0.6018, 0.5741, 0.677], ["O", 0.6364, 0.5163, 0.6479], ["O", 0.3, 0.6502, 0.8293], ["O", 0.3298, 0.1732, 0.6025], ["Si", 0.2479, 0.2558, 0.9444], ["O", 0.586, 0.8956, 0.7766], ["O", 0.2725, 0.0361, 0.8408], ["Si", 0.1986, 0.5052, 0.7609], ["O", 0.4964, 0.7394, 0.9258], ["O", 0.3157, 0.1772, 0.9642], ["O", 0.4678, 0.6045, 0.6698], ["Si", 0.1757, 0.9969, 0.7649], ["O", 0.2089, 0.3479, 0.9666], ["La", 0.1603, 0.1683, 0.8322], ["O", 0.6762, 0.8386, 0.9655], ["O", 0.996, 0.9754, 0.97], ["Si", 0.0412, 0.45, 0.7087], ["O", 0.0266, 0.5156, 0.6009], ["Si", 0.0039, 0.17, 0.6159], ["Si", 0.0256, 0.1759, 0.7573], ["Si", 0.9892, 0.7671, 0.8122], ["O", 0.0165, 0.5075, 0.9666], ["O", 0.7314, 0.8929, 0.7301], ["O", 0.3682, 0.3306, 0.9197], ["O", 0.8183, 0.981, 0.9239], ["Si", 0.7543, 0.632, 0.7755], ["O", 0.648, 0.0677, 0.9192], ["Si", 0.4903, 0.3032, 0.7197], ["O", 0.1861, 0.8876, 0.6846], ["O", 0.9013, 0.5849, 0.6374], ["O", 0.6783, 0.38, 0.6044], ["O", 0.3415, 0.3517, 0.8629], ["Si", 0.4872, 0.8295, 0.6107], ["O", 0.0444, 0.0335, 0.8822], ["Si", 0.4147, 0.0611, 0.8583], ["O", 0.1218, 0.7942, 0.6015], ["Si", 0.4637, 0.7575, 0.6724], ["O", 0.1901, 0.6366, 0.7745], ["O", 0.6348, 0.8322, 0.6004], ["O", 0.4057, 0.3267, 0.7456], ["O", 0.4915, 0.9768, 0.6004], ["O", 0.9101, 0.077, 0.8224], ["O", 0.0777, 0.8538, 0.7849], ["La", 0.4768, 0.5727, 0.8306], ["O", 0.1499, 0.313, 0.6009], ["La", 0.3639, 0.8533, 0.7926], ["O", 0.0508, 0.5924, 0.6939], ["O", 0.3463, 0.3383, 0.8026], ["La", 0.3388, 0.3265, 0.6336], ["O", 0.6086, 0.8802, 0.686], ["O", 0.0142, 0.4212, 0.8286], ["O", 0.8586, 0.0797, 0.7686], ["Si", 0.057, 0.6504, 0.6213], ["O", 0.4744, 0.4889, 0.6014], ["O", 0.8599, 0.6897, 0.9675], ["Si", 0.0594, 0.5195, 0.9011], ["O", 0.3446, 0.6853, 0.5988], ["O", 0.7742, 0.9469, 0.8661], ["La", 0.6777, 0.2969, 0.9211], ["Si", 0.5849, 0.687, 0.9439], ["O", 0.7839, 0.7945, 0.7713], ["O", 0.7959, 0.6642, 0.6004], ["Si", 0.7482, 0.88, 0.6979], ["Si", 0.7058, 0.0148, 0.946], ["O", 0.5127, 0.5523, 0.9661], ["O", 0.5591, 0.101, 0.8406], ["O", 0.9983, 0.0262, 0.6018], ["O", 0.0974, 0.1595, 0.9293], ["O", 0.5557, 0.9953, 0.9658], ["Si", 0.9781, 0.0184, 0.9131], ["O", 0.1297, 0.595, 0.8718], ["O", 0.5989, 0.4388, 0.89], ["O", 0.0565, 0.1958, 0.6474], ["O", 0.1708, 0.698, 0.6463], ["O", 0.8381, 0.629, 0.8035], ["Si", 0.82, 0.9153, 0.8367], ["Si", 0.1299, 0.5816, 0.8376], ["O", 0.3568, 0.91, 0.8751], ["O", 0.2993, 0.6629, 0.9662], ["O", 0.5305, 0.432, 0.6968], ["O", 0.0827, 0.3363, 0.7713], ["O", 0.1431, 0.8343, 0.967], ["Si", 0.7812, 0.3995, 0.7478], ["Si", 0.1802, 0.7338, 0.679], ["O", 0.8446, 0.6782, 0.8793], ["O", 0.6782, 0.7876, 0.8221], ["O", 0.8026, 0.5645, 0.7504], ["O", 0.435, 0.1778, 0.8841]]}, "structure_after_r2scan": {"lattice_angstrom": [[9.228, 5.328, 0.0], [-9.228, 5.328, 0.0], [0.0, 0.0, 48.285]], "sites_fractional": [["Si", 0.0025, 0.4995, 0.5665], ["Si", 0.1564, 0.8246, 0.5684], ["Si", 0.9973, 0.0003, 0.5673], ["Si", 0.1631, 0.3294, 0.5665], ["Si", 0.3319, 0.6667, 0.5658], ["Si", 0.3311, 0.1647, 0.5686], ["Si", 0.4925, 0.4959, 0.5683], ["Si", 0.6615, 0.8313, 0.5664], ["Si", 0.4956, 0.9962, 0.5678], ["Si", 0.6671, 0.3389, 0.5692], ["Si", 0.8234, 0.6647, 0.5669], ["Si", 0.8336, 0.165, 0.5688], ["C", 0.1654, 0.6661, 0.5536], ["C", 0.3273, 0.995, 0.5562], ["C", 0.1655, 0.1647, 0.5541], ["C", 0.3281, 0.4974, 0.5545], ["C", 0.4978, 0.8336, 0.5529], ["C", 0.499, 0.3318, 0.5551], ["C", 0.6592, 0.664, 0.5541], ["C", 0.8299, 0.9985, 0.5546], ["C", 0.6655, 0.168, 0.5574], ["C", 0.8338, 0.5012, 0.5549], ["C", 0.9942, 0.8319, 0.5554], ["C", 0.9969, 0.3307, 0.5544], ["Si", 0.1667, 0.667, 0.5151], ["Si", 0.3319, 0.9986, 0.5162], ["Si", 0.1668, 0.1663, 0.5154], ["Si", 0.3324, 0.4992, 0.5154], ["Si", 0.4996, 0.8335, 0.5148], ["Si", 0.5, 0.3331, 0.516], ["Si", 0.6649, 0.6659, 0.5153], ["Si", 0.8327, 0.9998, 0.5155], ["Si", 0.6667, 0.1672, 0.5164], ["Si", 0.8332, 0.5001, 0.5156], ["Si", 0.999, 0.8333, 0.5157], ["Si", 0.9993, 0.3326, 0.5154], ["C", 0.1667, 0.5, 0.5025], ["C", 0.3333, 0.8333, 0.5025], ["C", 0.1667, 1.0, 0.5025], ["C", 0.3333, 0.3333, 0.5025], ["C", 0.5, 0.6667, 0.5025], ["C", 0.5, 0.1667, 0.5025], ["C", 0.6667, 0.5, 0.5025], ["C", 0.8333, 0.8333, 0.5025], ["C", 0.6667, 1.0, 0.5025], ["C", 0.8333, 0.3333, 0.5025], ["C", 0.0, 0.6667, 0.5025], ["C", 0.0, 0.1667, 0.5025], ["Si", 0.1667, 0.5, 0.4633], ["Si", 0.3333, 0.8333, 0.4633], ["Si", 0.1667, 1.0, 0.4633], ["Si", 0.3333, 0.3333, 0.4633], ["Si", 0.5, 0.6667, 0.4633], ["Si", 0.5, 0.1667, 0.4633], ["Si", 0.6667, 0.5, 0.4633], ["Si", 0.8333, 0.8333, 0.4633], ["Si", 0.6667, 1.0, 0.4633], ["Si", 0.8333, 0.3333, 0.4633], ["Si", 0.0, 0.6667, 0.4633], ["Si", 0.0, 0.1667, 0.4633], ["C", 0.1667, 0.6667, 0.4502], ["C", 0.3333, 0.0, 0.4502], ["C", 0.1667, 0.1667, 0.4502], ["C", 0.3333, 0.5, 0.4502], ["C", 0.5, 0.8333, 0.4502], ["C", 0.5, 0.3333, 0.4502], ["C", 0.6667, 0.6667, 0.4502], ["C", 0.8333, 0.0, 0.4502], ["C", 0.6667, 0.1667, 0.4502], ["C", 0.8333, 0.5, 0.4502], ["C", 0.0, 0.8333, 0.4502], ["C", 0.0, 0.3333, 0.4502], ["Si", 0.1667, 0.6667, 0.4111], ["Si", 0.3333, 0.0, 0.4111], ["Si", 0.1667, 0.1667, 0.4111], ["Si", 0.3333, 0.5, 0.4111], ["Si", 0.5, 0.8333, 0.4111], ["Si", 0.5, 0.3333, 0.4111], ["Si", 0.6667, 0.6667, 0.4111], ["Si", 0.8333, 0.0, 0.4111], ["Si", 0.6667, 0.1667, 0.4111], ["Si", 0.8333, 0.5, 0.4111], ["Si", 0.0, 0.8333, 0.4111], ["Si", 0.0, 0.3333, 0.4111], ["C", 1.0, 0.5, 0.3982], ["C", 0.1667, 0.8333, 0.3982], ["C", 0.0, 0.0, 0.3982], ["C", 0.1667, 0.3333, 0.3982], ["C", 0.3333, 0.6667, 0.3982], ["C", 0.3333, 0.1667, 0.3982], ["C", 0.5, 0.5, 0.3982], ["C", 0.6667, 0.8333, 0.3982], ["C", 0.5, 1.0, 0.3982], ["C", 0.6667, 0.3333, 0.3982], ["C", 0.8333, 0.6667, 0.3982], ["C", 0.8333, 0.1667, 0.3982], ["Si", 1.0, 0.5, 0.359], ["Si", 0.1667, 0.8333, 0.359], ["Si", 0.0, 0.0, 0.359], ["Si", 0.1667, 0.3333, 0.359], ["Si", 0.3333, 0.6667, 0.359], ["Si", 0.3333, 0.1667, 0.359], ["Si", 0.5, 0.5, 0.359], ["Si", 0.6667, 0.8333, 0.359], ["Si", 0.5, 1.0, 0.359], ["Si", 0.6667, 0.3333, 0.359], ["Si", 0.8333, 0.6667, 0.359], ["Si", 0.8333, 0.1667, 0.359], ["C", 0.1667, 0.6667, 0.3459], ["C", 0.3333, 0.0, 0.3459], ["C", 0.1667, 0.1667, 0.3459], ["C", 0.3333, 0.5, 0.3459], ["C", 0.5, 0.8333, 0.3459], ["C", 0.5, 0.3333, 0.3459], ["C", 0.6667, 0.6667, 0.3459], ["C", 0.8333, 0.0, 0.3459], ["C", 0.6667, 0.1667, 0.3459], ["C", 0.8333, 0.5, 0.3459], ["C", 0.0, 0.8333, 0.3459], ["C", 0.0, 0.3333, 0.3459], ["H", 0.1667, 0.6667, 0.3237], ["H", 0.3333, 0.0, 0.3237], ["H", 0.1667, 0.1667, 0.3237], ["H", 0.3333, 0.5, 0.3237], ["H", 0.5, 0.8333, 0.3237], ["H", 0.5, 0.3333, 0.3237], ["H", 0.6667, 0.6667, 0.3237], ["H", 0.8333, 0.0, 0.3237], ["H", 0.6667, 0.1667, 0.3237], ["H", 0.8333, 0.5, 0.3237], ["H", 0.0, 0.8333, 0.3237], ["H", 0.0, 0.3333, 0.3237], ["Si", 0.0029, 0.5001, 0.0003], ["Si", 0.1684, 0.835, 0.001], ["Si", 0.001, 0.998, 0.003], ["Si", 0.1748, 0.3346, 0.0001], ["Si", 0.329, 0.6664, 0.0001], ["Si", 0.3335, 0.1685, 0.9983], ["Si", 0.5042, 0.5088, 0.9994], ["Si", 0.6698, 0.8327, 0.0009], ["Si", 0.5145, 1.0, 0.9978], ["Si", 0.6685, 0.3339, 0.9986], ["Si", 0.8395, 0.6679, 0.0015], ["Si", 0.836, 0.1659, 0.9993], ["C", 0.1665, 0.6681, 0.0137], ["C", 0.3417, 0.0028, 0.0101], ["C", 0.1688, 0.1666, 0.0135], ["C", 0.336, 0.5036, 0.013], ["C", 0.5004, 0.8296, 0.0126], ["C", 0.5006, 0.3368, 0.0111], ["C", 0.6721, 0.6685, 0.0132], ["C", 0.8337, 1.0, 0.0135], ["C", 0.6712, 0.169, 0.0127], ["C", 0.8355, 0.4991, 0.0126], ["C", 0.0035, 0.8335, 0.0154], ["C", 0.0042, 0.3326, 0.0118], ["Si", 0.1663, 0.6669, 0.0524], ["Si", 0.3356, 0.001, 0.0511], ["Si", 0.1674, 0.167, 0.0523], ["Si", 0.3339, 0.5008, 0.0521], ["Si", 0.4997, 0.8324, 0.0519], ["Si", 0.4997, 0.3339, 0.0512], ["Si", 0.6674, 0.6669, 0.0523], ["Si", 0.8327, 0.9999, 0.0525], ["Si", 0.6673, 0.1671, 0.0516], ["Si", 0.8337, 0.4995, 0.0519], ["Si", 0.0005, 0.8328, 0.0533], ["Si", 0.0004, 0.3327, 0.0517], ["C", 0.1667, 0.5, 0.0651], ["C", 0.3333, 0.8333, 0.0651], ["C", 0.1667, 1.0, 0.0651], ["C", 0.3333, 0.3333, 0.0651], ["C", 0.5, 0.6667, 0.0651], ["C", 0.5, 0.1667, 0.0651], ["C", 0.6667, 0.5, 0.0651], ["C", 0.8333, 0.8333, 0.0651], ["C", 0.6667, 1.0, 0.0651], ["C", 0.8333, 0.3333, 0.0651], ["C", 0.0, 0.6667, 0.0651], ["C", 0.0, 0.1667, 0.0651], ["Si", 0.1667, 0.5, 0.1043], ["Si", 0.3333, 0.8333, 0.1043], ["Si", 0.1667, 1.0, 0.1043], ["Si", 0.3333, 0.3333, 0.1043], ["Si", 0.5, 0.6667, 0.1043], ["Si", 0.5, 0.1667, 0.1043], ["Si", 0.6667, 0.5, 0.1043], ["Si", 0.8333, 0.8333, 0.1043], ["Si", 0.6667, 1.0, 0.1043], ["Si", 0.8333, 0.3333, 0.1043], ["Si", 0.0, 0.6667, 0.1043], ["Si", 0.0, 0.1667, 0.1043], ["C", 0.1667, 0.6667, 0.1174], ["C", 0.3333, 0.0, 0.1174], ["C", 0.1667, 0.1667, 0.1174], ["C", 0.3333, 0.5, 0.1174], ["C", 0.5, 0.8333, 0.1174], ["C", 0.5, 0.3333, 0.1174], ["C", 0.6667, 0.6667, 0.1174], ["C", 0.8333, 0.0, 0.1174], ["C", 0.6667, 0.1667, 0.1174], ["C", 0.8333, 0.5, 0.1174], ["C", 0.0, 0.8333, 0.1174], ["C", 0.0, 0.3333, 0.1174], ["Si", 0.1667, 0.6667, 0.1564], ["Si", 0.3333, 0.0, 0.1564], ["Si", 0.1667, 0.1667, 0.1564], ["Si", 0.3333, 0.5, 0.1564], ["Si", 0.5, 0.8333, 0.1564], ["Si", 0.5, 0.3333, 0.1564], ["Si", 0.6667, 0.6667, 0.1564], ["Si", 0.8333, 0.0, 0.1564], ["Si", 0.6667, 0.1667, 0.1564], ["Si", 0.8333, 0.5, 0.1564], ["Si", 0.0, 0.8333, 0.1564], ["Si", 0.0, 0.3333, 0.1564], ["C", 1.0, 0.5, 0.1694], ["C", 0.1667, 0.8333, 0.1694], ["C", 0.0, 0.0, 0.1694], ["C", 0.1667, 0.3333, 0.1694], ["C", 0.3333, 0.6667, 0.1694], ["C", 0.3333, 0.1667, 0.1694], ["C", 0.5, 0.5, 0.1694], ["C", 0.6667, 0.8333, 0.1694], ["C", 0.5, 1.0, 0.1694], ["C", 0.6667, 0.3333, 0.1694], ["C", 0.8333, 0.6667, 0.1694], ["C", 0.8333, 0.1667, 0.1694], ["Si", 1.0, 0.5, 0.2086], ["Si", 0.1667, 0.8333, 0.2086], ["Si", 0.0, 0.0, 0.2086], ["Si", 0.1667, 0.3333, 0.2086], ["Si", 0.3333, 0.6667, 0.2086], ["Si", 0.3333, 0.1667, 0.2086], ["Si", 0.5, 0.5, 0.2086], ["Si", 0.6667, 0.8333, 0.2086], ["Si", 0.5, 1.0, 0.2086], ["Si", 0.6667, 0.3333, 0.2086], ["Si", 0.8333, 0.6667, 0.2086], ["Si", 0.8333, 0.1667, 0.2086], ["C", 0.1667, 0.6667, 0.2216], ["C", 0.3333, 0.0, 0.2216], ["C", 0.1667, 0.1667, 0.2216], ["C", 0.3333, 0.5, 0.2216], ["C", 0.5, 0.8333, 0.2216], ["C", 0.5, 0.3333, 0.2216], ["C", 0.6667, 0.6667, 0.2216], ["C", 0.8333, 0.0, 0.2216], ["C", 0.6667, 0.1667, 0.2216], ["C", 0.8333, 0.5, 0.2216], ["C", 0.0, 0.8333, 0.2216], ["C", 0.0, 0.3333, 0.2216], ["H", 0.1667, 0.6667, 0.2438], ["H", 0.3333, 0.0, 0.2438], ["H", 0.1667, 0.1667, 0.2438], ["H", 0.3333, 0.5, 0.2438], ["H", 0.5, 0.8333, 0.2438], ["H", 0.5, 0.3333, 0.2438], ["H", 0.6667, 0.6667, 0.2438], ["H", 0.8333, 0.0, 0.2438], ["H", 0.6667, 0.1667, 0.2438], ["H", 0.8333, 0.5, 0.2438], ["H", 0.0, 0.8333, 0.2438], ["H", 0.0, 0.3333, 0.2438], ["Si", 0.7468, 0.5184, 0.6218], ["O", 0.9013, 0.3679, 0.7297], ["Si", 0.0008, 0.836, 0.9561], ["O", 0.0284, 0.1437, 0.7232], ["O", 0.4904, 0.8163, 0.6449], ["O", 0.0154, 0.297, 0.6863], ["O", 0.9025, 0.3938, 0.898], ["O", 0.0061, 0.8734, 0.9237], ["O", 0.9529, 0.8562, 0.8318], ["O", 0.6935, 0.6543, 0.9238], ["O", 0.5795, 0.6401, 0.8736], ["O", 0.1547, 0.1011, 0.6845], ["La", 0.8037, 0.2211, 0.8177], ["O", 0.161, 0.4709, 0.9226], ["O", 0.6297, 0.2757, 0.7287], ["Si", 0.4259, 0.3188, 0.8896], ["Si", 0.7371, 0.8734, 0.7602], ["La", 0.5634, 0.8637, 0.8857], ["O", 0.3219, 0.7127, 0.6887], ["Si", 0.1598, 0.5829, 0.9463], ["O", 0.3804, 0.1219, 0.7054], ["O", 0.18, 0.4685, 0.7252], ["O", 0.0874, 0.7019, 0.8306], ["O", 0.1194, 0.0844, 0.772], ["O", 0.132, 0.9364, 0.7311], ["La", 0.0966, 0.8264, 0.8795], ["O", 0.8622, 0.1674, 0.603], ["Si", 0.0216, 0.1431, 0.6869], ["O", 0.3284, 0.9968, 0.7706], ["O", 0.6709, 0.336, 0.9654], ["O", 0.7559, 0.2906, 0.7776], ["O", 0.58, 0.4961, 0.7846], ["Si", 0.6919, 0.6111, 0.8911], ["Si", 0.2086, 0.0037, 0.7015], ["O", 0.1072, 0.6585, 0.9213], ["O", 0.8704, 0.9912, 0.6809], ["Si", 0.4128, 0.3907, 0.7739], ["O", 0.7376, 0.6971, 0.6853], ["O", 0.8328, 0.1455, 0.9654], ["O", 0.3567, 0.5027, 0.7658], ["Si", 0.5991, 0.5468, 0.6761], ["O", 0.6302, 0.4869, 0.6471], ["O", 0.3057, 0.6441, 0.8275], ["O", 0.3296, 0.1669, 0.6021], ["Si", 0.2485, 0.2536, 0.9446], ["O", 0.5781, 0.8433, 0.7666], ["O", 0.2803, 0.0312, 0.8434], ["Si", 0.1923, 0.4709, 0.7587], ["O", 0.4958, 0.7289, 0.9254], ["O", 0.315, 0.1739, 0.9643], ["O", 0.465, 0.5783, 0.6689], ["Si", 0.1687, 0.9649, 0.7641], ["O", 0.2071, 0.3436, 0.9666], ["La", 0.1602, 0.1536, 0.8338], ["O", 0.6768, 0.8346, 0.9652], ["O", 0.9979, 0.9742, 0.9698], ["Si", 0.0327, 0.4216, 0.7079], ["O", 0.0253, 0.5081, 0.6003], ["Si", 0.0021, 0.1614, 0.6156], ["Si", 0.0196, 0.1432, 0.7561], ["Si", 0.9851, 0.7475, 0.8125], ["O", 0.0182, 0.5037, 0.9664], ["O", 0.7807, 0.8586, 0.7289], ["O", 0.3697, 0.3338, 0.9202], ["O", 0.8233, 0.9761, 0.9242], ["Si", 0.7505, 0.5976, 0.777], ["O", 0.652, 0.0597, 0.919], ["Si", 0.487, 0.2771, 0.7196], ["O", 0.1829, 0.8615, 0.684], ["O", 0.9014, 0.5765, 0.6372], ["O", 0.6825, 0.369, 0.6035], ["O", 0.349, 0.3428, 0.8633], ["Si", 0.4941, 0.8258, 0.6122], ["O", 0.0504, 0.0268, 0.8819], ["Si", 0.4208, 0.056, 0.8613], ["O", 0.1205, 0.7872, 0.6017], ["Si", 0.4638, 0.7326, 0.6737], ["O", 0.1794, 0.6012, 0.7717], ["O", 0.6396, 0.8301, 0.6003], ["O", 0.409, 0.3024, 0.7464], ["O", 0.4941, 0.9713, 0.6016], ["O", 0.9086, 0.07, 0.8237], ["O", 0.0676, 0.8241, 0.7842], ["La", 0.4789, 0.5601, 0.8306], ["O", 0.1474, 0.3066, 0.601], ["La", 0.37, 0.8151, 0.7847], ["O", 0.0446, 0.5649, 0.6929], ["O", 0.3383, 0.3192, 0.8029], ["La", 0.3378, 0.3181, 0.6331], ["O", 0.5953, 0.8349, 0.6934], ["O", 0.024, 0.4168, 0.8288], ["O", 0.8551, 0.0422, 0.7679], ["Si", 0.0565, 0.6413, 0.6209], ["O", 0.4743, 0.4832, 0.6015], ["O", 0.8605, 0.6888, 0.9675], ["Si", 0.0675, 0.5119, 0.9007], ["O", 0.3496, 0.6848, 0.5997], ["O", 0.7812, 0.928, 0.8674], ["La", 0.688, 0.2897, 0.9213], ["Si", 0.5872, 0.6814, 0.9437], ["O", 0.7818, 0.76, 0.7737], ["O", 0.7918, 0.6517, 0.6004], ["Si", 0.7522, 0.8501, 0.6968], ["Si", 0.7093, 0.0092, 0.9463], ["O", 0.5147, 0.5484, 0.966], ["O", 0.5749, 0.1077, 0.8462], ["O", 0.9968, 0.0194, 0.6012], ["O", 0.1013, 0.1558, 0.9284], ["O", 0.5592, 0.9921, 0.9658], ["Si", 0.9818, 0.0129, 0.9126], ["O", 0.145, 0.5892, 0.8719], ["O", 0.6036, 0.4296, 0.8914], ["O", 0.0544, 0.1803, 0.647], ["O", 0.1711, 0.6789, 0.6454], ["O", 0.8363, 0.5997, 0.8053], ["Si", 0.8182, 0.905, 0.8365], ["Si", 0.1387, 0.5781, 0.8376], ["O", 0.3626, 0.902, 0.8771], ["O", 0.3008, 0.6622, 0.9661], ["O", 0.5299, 0.4091, 0.6969], ["O", 0.0785, 0.3049, 0.7695], ["O", 0.1439, 0.8315, 0.967], ["Si", 0.7728, 0.3639, 0.748], ["Si", 0.1748, 0.7072, 0.6784], ["O", 0.8504, 0.6648, 0.8798], ["O", 0.6691, 0.7893, 0.8217], ["O", 0.7933, 0.5279, 0.7517], ["O", 0.434, 0.1685, 0.8875]]}, "definitions": "The barrier for holes is the channel's valence edge less the insulator's, and that for electrons is the insulator's conduction edge less the channel's. By our own rule, the glass's valence edge passes over one filled level for every 20 anions, which in oxides usually puts it 0.2 to 0.7 eV under the highest, and with nitrogen can put it further. Its conduction edge passes over up to as many empty levels that are spread over fewer than ten atoms.", "notes_on_the_results": {"known_limit": "Against 12 measured cases on GaN and SiC, ten of this method's conduction edges were within about 0.8 eV, as often high as low. MgO's was about 3 eV too low, and that of an oxide of Al and Ti 1.5 eV too high. So a change in the barrier for electrons between insulators was no better than predicting none. "}, "run_times": ["r²SCAN and HSE06 on the channel's crystal (8 atoms): 8 s on 16 vCPUs (Intel Xeon).", "melt, quench and vibrations of the glass with PET-MAD, 6 runs (116 atoms): 2,178 to 2,872 s each on 4 vCPUs (AMD EPYC).", "r²SCAN relaxation of the glass in the DFT code, 6 runs (116 atoms): 149 to 492 s each on 16 vCPUs (AMD EPYC).", "levels of the glass in the DFT code, once with HSE06 and twice with dielectric-dependent PBE0, 6 runs (116 atoms): 288 to 485 s each on 16 vCPUs (AMD EPYC, Intel Xeon).", "melt and quench of the insulator on the channel with PET-MAD, 10 runs (296 atoms): 1,077 to 1,782 s each on 16 vCPUs (AMD EPYC).", "r²SCAN relaxation of the stack in the DFT code, 10 runs (392 atoms): 260 to 759 s each on 16 vCPUs (AMD EPYC, Intel Xeon)."]}